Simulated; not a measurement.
{"material": "amorphous SiO₂/largely crystalline HfO₂ with an oxide layer of 75% Sr and 25% Pr", "family": "dipole layers between amorphous silica and largely crystalline hafnia", "design": {"dopant": "Sr", "codopant": "Pr", "share": 25}, "added_cations_1e14_per_cm2": {"Pr": 1.81, "Sr": 5.44}, "method": "Learned potentials made this structure. NEP89 quenched the two films, and PET-MAD relaxed them, and then, with every mass set to 25 u, melted the middle of the stack at 5000 K, held it at 3200 K for 4.5 ps, cooled it to 1400 K in 9 ps and then to 100 K, and relaxed it. r²SCAN in our DFT code at 500 eV (PAW, Γ point, dipole correction) then relaxed it for up to 12 steps, towards 0.12 eV/Å. Atoms tagged 0 stayed where the potentials put them, and those tagged 2 moved as one body. The undoped stacks' and crystalline oxides' values were calculated beforehand in our DFT code, with the same PAW files. A threshold shift is the vacuum step of a blank, which is the same stack with a layer of HfO₂, less this stack's. The learned potential is poor for open 4f shells, so it melted La in place of Pr, and only the DFT relaxation tells the two apart. There Pr is trivalent, with its 4f electrons held in the core, so their levels are left out of the gap.", "check_against_measurements": "This method missed its check: for six elements, differences between mean shifts were 0.32 V off, where 0.25 was allowed and predicting no change gives 0.44. That supports a large change's direction, and not its size. The other quantities are unchecked. No measured shift was compared for Pr. Measured with Sr alone, in other stacks: the most negative of five caps of unknown dose (Kirsch et al., Applied Physics Letters, 2008), whose shifts were 0.25 to 0.6 V in size (Sivasubramani et al., VLSI Symposium 2007).", "limits": "There is no silicon channel, gate metal or fixed charge, and the layer was put at the interface by hand. The potentials have no explicit long-range electrostatics. PET-MAD's energies favour large dipoles more than r²SCAN's do, so it probably exaggerates differences between layers. The slab's free faces can set its gap. The melt's height is fixed by an assumed volume for each oxide, which the added thickness mostly repeats.", "note": "This is one small glass. Its step scatters from glass to glass by 0.6 to 1.2 V, depending on the layer, so only the mean of many is a prediction. A state's shares are as our DFT code divides it among the atoms, and another division would give other shares.", "caution": "Some of these results are doubtful; see the notes after them.", "zero_of_the_shifts": "The blank only adds HfO₂ to HfO₂, which should shift nothing, yet its vacuum step lies 0.26 ± 0.05 V from that of the stack with no layer, for an unknown cause. So the zero of these shifts is unsure by about that much, and those from the blank were mostly more negative than the measured ones.", "threshold_shift_of_all_cells_V": {"mean": -0.888, "standard_error": 0.077, "cells": 127, "mean_from_the_stack_with_no_layer": -0.621}, "r2SCAN": {"vacuum_step_hafnia_less_silica_eV": -0.369, "slab_gap_eV": 4.084, "highest_filled_state_shares": {"O": 0.95, "Si": 0.0, "Hf": 0.03, "Sr": 0.01, "Pr": 0.0}, "lowest_empty_state_shares": {"O": 0.62, "Si": 0.2, "Hf": 0.02, "Sr": 0.11, "Pr": 0.04}, "threshold_shift_V": -0.596, "largest_force_left_eV_per_angstrom": 0.078, "dopants": {"Pr": {"effective_coordination_number": 5.08, "oxygen_bond_angstrom": 2.357, "share_of_its_oxygens_on_Si": 0.64, "share_of_its_oxygens_on_Hf": 0.36}, "Sr": {"effective_coordination_number": 5.83, "oxygen_bond_angstrom": 2.57, "share_of_its_oxygens_on_Si": 0.53, "share_of_its_oxygens_on_Hf": 0.57}}, "Si_O_Si_bridges": 42, "oxygens_on_one_Si": 12, "O_O_bonds": 0}, "HSE06_on_that_structure": {"vacuum_step_hafnia_less_silica_eV": -0.474, "slab_gap_eV": 5.089}, "structure_from_the_learned_potentials": {"cell_angstrom": [10.5, 10.5, 29.0], "elements": "O Si Si Si O O O Si O O O O O O O Si O O Si Si O O Si O O Si O O Si O Si O Si O Si O O O Si O O O O O Si Si O O O Si O O O O Si O O Si O O O O O Si O Si O Si Si Si O O O O Hf O O O Hf Hf O Hf O Hf Hf O O Hf O O O O Hf O O O O Hf Hf O O O Hf O O Hf O O O O Hf O Hf Hf O O Hf Hf Hf O O O O O O O O O Hf O O Hf Hf Hf Hf O O O O Hf O O O O O O Sr Sr Pr Pr O O O Sr Sr O O O Sr O Sr", "tags": "00010101100101010011101101110001011110000001000010010101011110101100010112121211111222221212111212222222112122211212121121221211112122121122211111111111111111111", "positions_angstrom": [[7.743, 0.365, 5.473], [9.655, 6.299, 8.092], [7.18, 1.645, 6.348], [8.263, 7.129, 10.931], [1.966, 5.513, 5.675], [2.768, 3.994, 9.569], [10.245, 7.582, 7.307], [2.579, 9.177, 10.198], [1.881, 0.074, 10.794], [6.762, 8.245, 5.278], [7.498, 1.3, 7.926], [9.777, 0.931, 10.396], [8.402, 5.485, 7.441], [4.234, 8.971, 10.438], [0.429, 5.288, 8.013], [8.218, 0.894, 10.95], [3.124, 0.401, 6.699], [3.268, 7.054, 7.437], [9.384, 9.401, 12.841], [2.433, 3.717, 11.104], [3.533, 2.964, 11.978], [9.973, 4.476, 5.722], [2.526, 6.724, 12.08], [1.989, 7.858, 10.959], [5.882, 6.712, 7.266], [7.716, 5.694, 13.48], [4.206, 6.948, 12.025], [7.402, 10.273, 10.017], [1.796, 0.036, 7.569], [5.55, 1.588, 6.149], [4.544, 6.226, 8.024], [9.173, 8.268, 11.671], [3.195, 3.532, 8.116], [9.013, 6.777, 9.533], [8.824, 7.603, 15.228], [7.543, 7.616, 16.194], [6.525, 6.731, 13.747], [1.057, 1.199, 8.464], [6.973, 10.341, 8.475], [4.412, 6.795, 5.139], [4.245, 4.676, 7.642], [9.366, 8.758, 5.287], [4.045, 2.17, 8.224], [2.039, 7.039, 13.56], [7.913, 9.271, 5.868], [8.308, 4.665, 6.044], [7.144, 5.593, 5.24], [2.264, 9.379, 8.615], [7.447, 4.174, 13.854], [2.872, 6.86, 5.86], [5.365, 10.351, 8.117], [4.714, 6.419, 9.59], [7.734, 9.245, 7.516], [3.683, 1.933, 15.428], [6.051, 6.814, 5.654], [1.18, 2.581, 10.98], [7.751, 3.126, 6.018], [4.997, 7.514, 10.711], [6.631, 7.695, 10.864], [5.755, 0.947, 13.763], [8.51, 8.849, 14.142], [1.903, 3.441, 7.104], [8.169, 5.828, 11.88], [0.908, 4.65, 6.581], [2.077, 5.216, 11.653], [3.298, 3.542, 15.32], [0.64, 10.018, 6.598], [0.274, 8.526, 6.107], [4.538, 0.976, 7.267], [0.837, 1.218, 10.106], [1.712, 7.989, 5.469], [7.374, 2.197, 11.18], [6.108, 4.004, 20.198], [2.16, 5.747, 22.04], [9.756, 2.207, 19.663], [10.133, 2.252, 21.833], [6.969, 0.386, 16.334], [2.161, 9.248, 22.042], [4.833, 2.424, 19.71], [5.049, 5.732, 19.733], [1.076, 5.703, 18.267], [9.935, 5.721, 19.63], [8.585, 0.486, 20.07], [3.627, 9.246, 23.44], [6.291, 0.503, 22.338], [7.406, 2.255, 22.041], [4.879, 5.753, 21.856], [6.291, 7.501, 22.338], [8.86, 3.986, 19.656], [4.922, 0.5, 23.813], [2.589, 7.311, 16.573], [7.737, 4.004, 23.857], [9.808, 9.276, 19.759], [3.111, 1.908, 18.818], [0.835, 3.975, 20.224], [7.404, 9.253, 22.043], [0.669, 2.349, 18.124], [3.627, 2.246, 23.44], [8.884, 2.252, 23.421], [10.176, 7.502, 23.788], [7.735, 0.504, 23.856], [10.132, 5.751, 21.833], [3.626, 5.747, 23.438], [4.878, 9.252, 21.857], [0.809, 7.527, 20.19], [1.743, 0.518, 18.191], [2.479, 7.496, 23.856], [8.524, 9.342, 18.119], [2.479, 3.997, 23.856], [4.922, 7.498, 23.813], [1.047, 0.497, 22.321], [8.363, 0.1, 12.392], [1.986, 7.644, 18.465], [1.047, 3.997, 22.318], [3.156, 9.578, 18.62], [2.478, 0.496, 23.861], [5.176, 0.569, 15.56], [8.884, 5.751, 23.42], [2.025, 3.809, 18.563], [3.679, 4.254, 19.592], [10.177, 3.998, 23.789], [8.782, 7.493, 19.923], [10.174, 0.501, 23.788], [4.922, 4.0, 23.814], [6.126, 7.492, 20.206], [4.88, 2.254, 21.857], [5.712, 0.481, 20.126], [5.981, 9.141, 18.202], [4.761, 9.061, 19.719], [4.452, 9.309, 15.023], [2.161, 2.245, 22.042], [7.507, 7.502, 18.277], [1.046, 7.498, 22.318], [8.882, 9.251, 23.421], [7.171, 0.468, 18.431], [7.406, 5.752, 22.041], [8.839, 5.984, 17.917], [8.658, 1.79, 17.92], [7.737, 7.501, 23.855], [6.291, 4.002, 22.339], [10.132, 9.251, 21.833], [5.984, 5.998, 17.977], [2.855, 4.206, 16.754], [0.73, 0.5, 20.079], [4.591, 4.312, 14.738], [0.296, 9.939, 13.352], [9.417, 0.048, 16.147], [5.015, 6.589, 15.704], [1.985, 8.896, 15.059], [5.82, 3.021, 12.779], [9.024, 6.192, 14.406], [1.422, 0.346, 16.21], [3.648, 7.235, 19.529], [6.186, 9.09, 13.169], [7.504, 3.95, 17.605], [5.879, 2.107, 18.083], [10.288, 7.975, 15.766], [0.644, 9.2, 18.188], [0.906, 5.605, 15.552], [1.914, 3.618, 14.456], [1.922, 1.542, 13.406]]}, "structure_after_r2SCAN": {"cell_angstrom": [10.5, 10.5, 29.0], "elements": "O Si Si Si O O O Si O O O O O O O Si O O Si Si O O Si O O Si O O Si O Si O Si O Si O O O Si O O O O O Si Si O O O Si O O O O Si O O Si O O O O O Si O Si O Si Si Si O O O O Hf O O O Hf Hf O Hf O Hf Hf O O Hf O O O O Hf O O O O Hf Hf O O O Hf O O Hf O O O O Hf O Hf Hf O O Hf Hf Hf O O O O O O O O O Hf O O Hf Hf Hf Hf O O O O Hf O O O O O O Sr Sr Pr Pr O O O Sr Sr O O O Sr O Sr", "tags": "00010101100101010011101101110001011110000001000010010101011110101100010112121211111222221212111212222222112122211212121121221211112122121122211111111111111111111", "positions_angstrom": [[7.743, 0.365, 5.473], [9.655, 6.299, 8.092], [7.18, 1.645, 6.348], [8.217, 7.094, 10.907], [1.966, 5.513, 5.675], [2.754, 3.975, 9.562], [10.245, 7.582, 7.307], [2.556, 9.161, 10.196], [1.845, 0.05, 10.793], [6.762, 8.245, 5.278], [7.498, 1.3, 7.926], [9.75, 0.914, 10.373], [8.402, 5.485, 7.441], [4.204, 8.975, 10.46], [0.429, 5.288, 8.013], [8.204, 0.858, 10.957], [3.124, 0.401, 6.699], [3.268, 7.054, 7.437], [9.372, 9.324, 12.818], [2.408, 3.673, 11.095], [3.507, 2.885, 11.932], [9.973, 4.476, 5.722], [2.483, 6.689, 12.028], [1.956, 7.814, 10.892], [5.882, 6.712, 7.266], [7.652, 5.642, 13.394], [4.154, 6.925, 12.006], [7.4, 10.244, 10.008], [1.796, 0.036, 7.569], [5.55, 1.588, 6.149], [4.544, 6.226, 8.024], [9.157, 8.199, 11.653], [3.195, 3.532, 8.116], [8.997, 6.783, 9.511], [8.781, 7.491, 15.154], [7.481, 7.43, 16.088], [6.487, 6.714, 13.639], [1.057, 1.199, 8.464], [6.973, 10.341, 8.475], [4.412, 6.795, 5.139], [4.245, 4.676, 7.642], [9.366, 8.758, 5.287], [4.045, 2.17, 8.224], [1.957, 6.991, 13.489], [7.913, 9.271, 5.868], [8.308, 4.665, 6.044], [7.144, 5.593, 5.24], [2.264, 9.379, 8.615], [7.362, 4.142, 13.822], [2.872, 6.86, 5.86], [5.365, 10.351, 8.117], [4.708, 6.433, 9.584], [7.734, 9.245, 7.516], [3.6, 1.898, 15.301], [6.051, 6.814, 5.654], [1.142, 2.567, 10.957], [7.751, 3.126, 6.018], [4.974, 7.517, 10.726], [6.606, 7.703, 10.858], [5.753, 0.963, 13.84], [8.492, 8.781, 14.114], [1.903, 3.441, 7.104], [8.105, 5.754, 11.79], [0.908, 4.65, 6.581], [2.052, 5.176, 11.617], [3.198, 3.487, 15.19], [0.64, 10.018, 6.598], [0.274, 8.526, 6.107], [4.538, 0.976, 7.267], [0.811, 1.202, 10.104], [1.712, 7.989, 5.469], [7.339, 2.143, 11.188], [5.997, 3.73, 19.994], [2.043, 5.505, 21.895], [9.64, 1.987, 19.542], [10.016, 2.009, 21.688], [6.934, 0.097, 16.206], [2.044, 9.005, 21.898], [4.718, 2.172, 19.542], [4.927, 5.493, 19.588], [0.96, 5.502, 18.137], [9.829, 5.493, 19.493], [8.479, 0.247, 19.94], [3.51, 9.004, 23.295], [6.174, 0.261, 22.193], [7.289, 2.012, 21.896], [4.762, 5.51, 21.711], [6.174, 7.259, 22.194], [8.749, 3.762, 19.55], [4.805, 0.258, 23.668], [2.528, 7.127, 16.473], [7.62, 3.761, 23.712], [9.713, 9.043, 19.625], [2.973, 1.707, 18.705], [0.726, 3.75, 20.078], [7.287, 9.01, 21.898], [0.532, 2.125, 17.987], [3.51, 2.003, 23.295], [8.766, 2.009, 23.276], [10.059, 7.259, 23.643], [7.618, 0.262, 23.711], [10.015, 5.508, 21.688], [3.509, 5.504, 23.293], [4.761, 9.009, 21.712], [0.698, 7.306, 20.052], [1.642, 0.312, 18.091], [2.362, 7.253, 23.712], [8.43, 9.11, 17.998], [2.362, 3.754, 23.711], [4.805, 7.255, 23.668], [0.93, 0.254, 22.176], [8.373, 0.045, 12.382], [1.883, 7.436, 18.345], [0.93, 3.754, 22.173], [3.049, 9.368, 18.529], [2.361, 0.254, 23.716], [5.105, 0.565, 15.63], [8.766, 5.508, 23.276], [1.901, 3.597, 18.413], [3.569, 4.015, 19.432], [10.06, 3.756, 23.644], [8.677, 7.259, 19.791], [10.057, 0.259, 23.644], [4.805, 3.758, 23.67], [6.022, 7.242, 20.067], [4.762, 2.011, 21.712], [5.619, 0.255, 19.971], [5.868, 8.883, 18.064], [4.658, 8.815, 19.584], [4.3, 9.368, 14.975], [2.044, 2.003, 21.898], [7.408, 7.265, 18.158], [0.929, 7.255, 22.174], [8.766, 9.008, 23.276], [7.081, 0.19, 18.299], [7.289, 5.509, 21.896], [8.72, 5.733, 17.788], [8.491, 1.598, 17.82], [7.62, 7.259, 23.71], [6.174, 3.76, 22.194], [10.015, 9.009, 21.688], [5.868, 5.776, 17.838], [2.747, 4.093, 16.641], [0.62, 0.28, 19.958], [4.472, 4.278, 14.598], [0.292, 9.831, 13.33], [9.376, -0.059, 16.052], [4.947, 6.478, 15.584], [1.939, 8.767, 15.025], [5.75, 2.942, 12.773], [8.992, 6.128, 14.268], [1.379, 0.239, 16.102], [3.544, 7.002, 19.388], [6.176, 9.118, 13.264], [7.35, 3.733, 17.536], [5.618, 1.74, 17.79], [10.234, 7.847, 15.717], [0.551, 9.004, 18.05], [0.814, 5.495, 15.421], [1.815, 3.549, 14.324], [1.882, 1.416, 13.419]]}, "notes_on_the_results": {"known_limit": "Where our DFT code holds a lanthanide's 4f shell in the core, it uses pslibrary's PAW files with an added f projector. That projector was set by agreement with VASP, so a repeat in VASP isn't wholly independent. "}, "run_times": ["melt and quench of 2 cells with the learned potential PET-MAD, 64 runs (161 atoms): 2,069 to 5,123 s each on 4 vCPUs (AMD EPYC, Intel Xeon).", "r²SCAN relaxation in our DFT code, 127 runs (161 atoms): 134 to 1,292 s each on 16 vCPUs (AMD EPYC, Intel Xeon).", "HSE06 single point in our DFT code, 4 runs (161 atoms): 418 to 782 s each on 16 vCPUs (AMD EPYC, Intel Xeon)."]}